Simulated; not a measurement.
{"material": "NiBi₂ on GaN(0001)", "family": "contacts to nitride semiconductors", "design": {"semiconductor": "GaN", "face": "(0001)", "contact": "NiBi2"}, "name": "NiBi₂ on GaN(0001)", "semiconductor": "GaN", "semiconductor_face": "(0001)", "contact": "NiBi2", "contact_structure": "relaxed from COD 4003075", "contact_space_group": "C2/m", "spin": "none, so any magnetic order is left out", "terminating_element": null, "segregated_element": null, "method": "Periodic cells of alternating semiconductor and contact, each with two interfaces and its own orientation of the contact, which takes the strain. The learned potential PET-MAD chose each cell's endings and arrangement. Our DFT code then relaxed all but the semiconductor's middle in r²SCAN (PAW, 480 eV). A barrier joins r²SCAN's Fermi level to the bulk's HSE06 band edges through the electrostatic potential in that middle, with spin–orbit coupling in the valence edge. It is the named face's, and the interface energy is the mean of that face's and the opposite one's. The interface energy is against the bulk semiconductor and the strained contact, whose strain energy is the learned potential's, at the chemical potentials given, which are in the middle of any range that is left free, and against the pure element for any added atoms. That with no reservoir has each cell at the potentials that favour it least, of those that the two crystals allow. A relaxation has settled once its forces are under 0.12 eV/Å and the next step promises under 0.03 eV, or once they are under 0.35 eV/Å and two steps have gained under 0.03 eV.", "check_against_measurements": {"summary": "This method failed its comparison with measurements on such contacts. Against published electron barriers of 13 contacts on GaN and AlN, it was 1.16 eV off (root mean square), though studies of n-type and p-type layers differ by more than that among themselves. Within one study, the difference between two contacts was 1.00 eV off, which is worse than the 0.42 eV of predicting none. AlGaN₂, BN, most compounds and interface energies are unchecked. That comparison came before the search was made to favour stoichiometric faces, and a rerun of most of its cases was still worse than predicting none. The calculated gaps of GaN and AlN are 3.15 and 5.61 eV, against a measured 3.43 (Liu et al., MRS Proceedings) and 6.02 (Physical Review B 82, 075208, 2010). So these values are this method's, and aren't known to be a real contact's.", "properties": {}}, "notes": ["on this polar face the barrier is rough, as the potential's slope in the semiconductor's middle is followed in a straight line to the face", "every interface is clean and at 0 K; the search lets the outer 3 to 4 Å of each crystal mix, which for a reactive metal can take up most or all of the contact, as that may be only 11 Å thick", "the search is short and can miss the lowest arrangement, and the barriers have no image lowering or band bending", "the k-mesh is shifted to leave out the zone's centre, so states at a band's very edge aren't sampled; a negative barrier means that the Fermi level lies in the band, and its size is rough", "VASP supplied the band edges' small steps from the k-mesh to the true extrema, and the spin–orbit shift", "in choosing the cells, any more or less N than a stoichiometric face has was priced at whichever end of the semiconductor's range of chemical potentials favours it least", "the search could add or remove outer atoms, so the element that meets the contact needn't be the one that usually ends this face"], "electron_barrier_eV": 0.56, "hole_barrier_eV": 2.59, "hse06_band_gap_eV": 3.15, "interface_energy_J_per_m2": 1.43, "interface_energy_with_no_reservoir_J_per_m2": 1.43, "values_are": "means over the cells", "cells_without_a_result": 0, "barrier_standard_error_eV": 0.19, "barrier_standard_error_is": "from the 0.27 eV by which such a contact's cells usually scatter", "chemical_potentials_against_the_elements_eV": {"Ga": -0.65, "N": -0.65, "Ni": 0.02, "Bi": 0.02}, "cells": [{"contact_face": "(100)", "contact_strains_percent": [4.7, -0.6], "area_angstrom2": 70.4, "formula": "Bi24Ga72N72Ni9", "electron_barrier_eV": 0.52, "hole_barrier_eV": 2.63, "interface_energy_J_per_m2": 1.37, "rough_electron_barrier_at_the_opposite_face_eV": 1.34, "k_mesh": [6, 2, 1], "largest_force_eV_per_angstrom": 0.094, "relaxation_settled": true, "thickest_mixed_layer_angstrom": 0.0, "contact_atoms": 33, "contact_atoms_over_3.6_angstrom_from_the_semiconductors": 19, "structure_from_the_learned_potential": {"lattice_angstrom": [[0.0, 5.523, 0.0], [-12.754, 0.0, 0.0], [6.372, 1.741, 36.772]], "species": ["Bi", "Bi", "Bi", "Bi", "Bi", "Bi", "Ni", "Ni", "Ni", "N", "N", "N", "N", "N", "N", "N", "N", "Ga", "Ga", "Ga", "Ga", "Ga", "Ga", "Ga", "Ga", "N", "N", "N", "N", "N", "N", "N", "N", "Ga", "Ga", "Ga", "Ga", "Ga", "Ga", "Ga", "Ga", "N", "N", "N", "N", "N", "N", "N", "N", "Ga", "Ga", "Ga", "Ga", "Ga", "Ga", "Ga", "Ga", "N", "N", "N", "N", "N", "N", "N", "N", "Ga", "Ga", "Ga", "Ga", "Ga", "Ga", "Ga", "Ga", "N", "N", "N", "N", "N", "N", "N", "N", "Ga", "Ga", "Ga", "Ga", "Ga", "Ga", "Ga", "Ga", "N", "N", "N", "N", "N", "N", "N", "N", "Ga", "Ga", "Ga", "Ga", "Ga", "Ga", "Ga", "Ga", "N", "N", "N", "N", "N", "N", "N", "N", "Ga", "Ga", "Ga", "Ga", "Ga", "Ga", "Ga", "Ga", "N", "N", "N", "N", "N", "N", "N", "N", "Ga", "Ga", "Ga", "Ga", "Ga", "Ga", "Ga", "Ga", "N", "N", "N", "N", "Ga", "N", "N", "N", "N", "Ga", "Ga", "Ga", "Ga", "Ga", "Ga", "Ga", "Bi", "Bi", "Bi", "Bi", "Bi", "Bi", "Bi", "Bi", "Bi", "Bi", "Bi", "Bi", "Ni", "Ni", "Ni", "Ni", "Ni", "Ni", "Bi", "Bi", "Bi", "Bi", "Bi", "Bi"], "cartesian_positions_angstrom": [[-1.589, 5.318, -14.412], [-7.964, 2.754, -13.014], [-5.998, 5.465, -12.98], [-9.938, 5.464, -12.983], [-11.909, 2.723, -12.886], [-4.023, 2.715, -12.885], [-3.332, 5.418, -12.523], [-12.602, 5.416, -12.522], [-1.59, 3.497, -12.397], [-7.967, 2.747, -10.737], [-6.354, 5.505, -10.722], [-9.58, 5.505, -10.723], [-11.197, 2.758, -10.677], [-4.736, 2.758, -10.678], [-12.731, 0.018, -10.63], [-3.203, 0.018, -10.63], [-1.59, 2.784, -10.628], [-7.967, 4.605, -10.115], [-6.342, 1.838, -10.109], [-9.592, 1.837, -10.11], [-1.59, 4.636, -10.024], [-11.176, 4.591, -10.029], [-4.757, 4.592, -10.029], [-0.026, 1.839, -10.002], [-3.152, 1.839, -10.002], [-7.969, 4.603, -8.154], [-6.374, 1.84, -8.146], [-9.562, 1.84, -8.146], [-4.787, 4.599, -8.082], [-11.15, 4.599, -8.083], [-1.592, 4.612, -8.062], [-12.753, 1.842, -8.056], [-3.184, 1.843, -8.056], [-7.968, 2.762, -7.494], [-9.555, 0.003, -7.475], [-6.382, 0.003, -7.475], [-11.149, 2.757, -7.454], [-4.788, 2.758, -7.454], [-12.749, 5.522, -7.438], [-3.188, 5.522, -7.438], [-1.592, 2.772, -7.433], [-9.558, 0.002, -5.523], [-11.15, 2.76, -5.507], [-6.382, 0.002, -5.523], [-7.97, 2.763, -5.536], [-3.191, -0.001, -5.493], [-4.789, 2.76, -5.506], [0.006, -0.001, -5.493], [-1.593, 2.762, -5.489], [-11.152, 4.603, -4.868], [0.005, 1.842, -4.864], [-7.97, 4.601, -4.874], [-9.558, 1.841, -4.871], [-4.787, 4.603, -4.868], [-6.381, 1.841, -4.871], [-1.593, 4.604, -4.86], [-3.19, 1.842, -4.864], [-11.16, 4.602, -2.917], [0.0, 1.841, -2.917], [-7.971, 4.602, -2.917], [-9.565, 1.841, -2.917], [-4.783, 4.602, -2.917], [-6.377, 1.841, -2.917], [-1.594, 4.602, -2.917], [-3.188, 1.841, -2.917], [-9.565, 0.0, -2.277], [-11.16, 2.761, -2.277], [-6.377, 0.0, -2.277], [-7.971, 2.761, -2.277], [-3.188, 0.0, -2.277], [-4.783, 2.761, -2.277], [0.0, 0.0, -2.277], [-1.594, 2.761, -2.277], [-9.565, 0.0, -0.32], [-11.16, 2.761, -0.32], [-6.377, 0.0, -0.32], [-7.971, 2.761, -0.32], [-3.188, 0.0, -0.32], [-4.783, 2.761, -0.32], [0.0, 0.0, -0.32], [-1.594, 2.761, -0.32], [-11.16, 4.602, 0.32], [0.0, 1.841, 0.32], [-7.971, 4.602, 0.32], [-9.565, 1.841, 0.32], [-4.783, 4.602, 0.32], [-6.377, 1.841, 0.32], [-1.594, 4.602, 0.32], [-3.188, 1.841, 0.32], [-11.16, 4.602, 2.277], [0.0, 1.841, 2.277], [-7.971, 4.602, 2.277], [-9.565, 1.841, 2.277], [-4.783, 4.602, 2.277], [-6.377, 1.841, 2.277], [-1.594, 4.602, 2.277], [-3.188, 1.841, 2.277], [-9.565, 0.0, 2.917], [-11.16, 2.761, 2.917], [-6.377, 0.0, 2.917], [-7.971, 2.761, 2.917], [-3.188, 0.0, 2.917], [-4.783, 2.761, 2.917], [0.0, 0.0, 2.917], [-1.594, 2.761, 2.917], [-9.576, -0.002, 4.873], [-11.175, 2.761, 4.877], [-6.368, -0.002, 4.873], [-7.972, 2.763, 4.873], [-3.181, -0.003, 4.884], [-4.77, 2.761, 4.877], [-0.01, -0.003, 4.884], [-1.596, 2.76, 4.889], [-11.174, 4.6, 5.503], [-0.009, 1.833, 5.521], [-7.972, 4.613, 5.476], [-9.578, 1.845, 5.475], [-4.77, 4.6, 5.503], [-6.367, 1.845, 5.475], [-1.596, 4.596, 5.531], [-3.182, 1.833, 5.521], [-9.576, 1.852, 7.432], [-6.372, 1.852, 7.433], [-4.776, 4.598, 7.474], [-11.172, 4.598, 7.474], [-3.189, 1.823, 7.496], [-0.005, 1.823, 7.496], [-1.597, 4.587, 7.514], [-7.974, 4.629, 7.442], [-7.974, 2.772, 7.99], [-6.362, 0.02, 8.036], [-9.586, 0.021, 8.035], [-4.783, 2.755, 8.09], [-11.164, 2.755, 8.09], [-3.19, 5.508, 8.14], [-1.597, 2.74, 8.135], [-0.004, 5.509, 8.14], [-7.976, 2.815, 9.937], [-9.57, 0.043, 10.018], [-6.383, 0.042, 10.02], [-4.816, 2.738, 10.049], [-7.978, 4.637, 10.439], [-11.136, 2.737, 10.05], [-1.6, 2.709, 10.107], [-3.213, 5.482, 10.133], [-12.74, 5.482, 10.134], [-6.434, 1.879, 10.677], [-9.517, 1.878, 10.679], [-11.118, 4.569, 10.73], [-4.834, 4.569, 10.732], [-1.6, 4.553, 10.765], [-3.224, 1.821, 10.766], [-12.728, 1.821, 10.767], [-7.978, 1.687, 13.181], [-5.82, 4.04, 13.352], [-10.12, 4.05, 13.346], [-1.598, 4.217, 13.56], [-3.61, 1.941, 13.514], [-12.334, 1.95, 13.515], [-5.83, 0.404, 16.441], [-10.117, 0.405, 16.444], [-1.596, 0.481, 16.514], [-12.231, 3.309, 17.299], [-3.718, 3.309, 17.298], [-7.974, 3.307, 17.215], [-12.232, 0.549, 18.214], [-3.721, 0.548, 18.212], [-7.976, 0.526, 18.164], [-10.086, 4.384, 18.622], [-1.601, 4.375, 18.626], [-5.868, 4.385, 18.619], [-10.112, 1.659, 19.486], [-1.599, 1.618, 19.625], [-5.839, 1.658, 19.486], [-12.222, 4.516, 20.359], [-3.737, 4.517, 20.358], [-7.976, 4.527, 20.372]]}, "structure_relaxed_in_r2scan": {"lattice_angstrom": [[0.0, 5.523, 0.0], [-12.754, 0.0, 0.0], [6.374, 1.933, 36.686]], "species": ["Bi", "Bi", "Bi", "Bi", "Bi", "Bi", "Ni", "Ni", "Ni", "N", "N", "N", "N", "N", "N", "N", "N", "Ga", "Ga", "Ga", "Ga", "Ga", "Ga", "Ga", "Ga", "N", "N", "N", "N", "N", "N", "N", "N", "Ga", "Ga", "Ga", "Ga", "Ga", "Ga", "Ga", "Ga", "N", "N", "N", "N", "N", "N", "N", "N", "Ga", "Ga", "Ga", "Ga", "Ga", "Ga", "Ga", "Ga", "N", "N", "N", "N", "N", "N", "N", "N", "Ga", "Ga", "Ga", "Ga", "Ga", "Ga", "Ga", "Ga", "N", "N", "N", "N", "N", "N", "N", "N", "Ga", "Ga", "Ga", "Ga", "Ga", "Ga", "Ga", "Ga", "N", "N", "N", "N", "N", "N", "N", "N", "Ga", "Ga", "Ga", "Ga", "Ga", "Ga", "Ga", "Ga", "N", "N", "N", "N", "N", "N", "N", "N", "Ga", "Ga", "Ga", "Ga", "Ga", "Ga", "Ga", "Ga", "N", "N", "N", "N", "N", "N", "N", "N", "Ga", "Ga", "Ga", "Ga", "Ga", "Ga", "Ga", "Ga", "N", "N", "N", "N", "Ga", "N", "N", "N", "N", "Ga", "Ga", "Ga", "Ga", "Ga", "Ga", "Ga", "Bi", "Bi", "Bi", "Bi", "Bi", "Bi", "Bi", "Bi", "Bi", "Bi", "Bi", "Bi", "Ni", "Ni", "Ni", "Ni", "Ni", "Ni", "Bi", "Bi", "Bi", "Bi", "Bi", "Bi"], "cartesian_positions_angstrom": [[-1.592, 5.249, -14.361], [-7.969, 2.817, -12.986], [-6.117, 5.468, -12.964], [-9.822, 5.468, -12.964], [-11.874, 2.727, -12.907], [-4.064, 2.726, -12.907], [-3.442, 5.401, -12.534], [-12.497, 5.401, -12.534], [-1.592, 3.487, -12.406], [-7.969, 2.758, -10.733], [-6.367, 5.509, -10.704], [-9.571, 5.509, -10.704], [-11.195, 2.763, -10.689], [-4.744, 2.763, -10.689], [-12.738, 0.022, -10.635], [-3.201, 0.022, -10.635], [-1.593, 2.782, -10.62], [-7.969, 4.61, -10.081], [-6.34, 1.843, -10.101], [-9.599, 1.843, -10.101], [-1.593, 4.639, -10.048], [-11.187, 4.598, -10.038], [-4.752, 4.598, -10.038], [-0.03, 1.839, -10.018], [-3.155, 1.839, -10.017], [-7.97, 4.604, -8.128], [-6.376, 1.843, -8.136], [-9.564, 1.843, -8.136], [-4.788, 4.6, -8.085], [-11.152, 4.6, -8.085], [-1.593, 4.612, -8.07], [-12.753, 1.844, -8.06], [-3.187, 1.844, -8.06], [-7.97, 2.76, -7.487], [-9.562, 0.004, -7.474], [-6.378, 0.004, -7.474], [-11.155, 2.759, -7.458], [-4.784, 2.759, -7.458], [-12.753, 5.523, -7.449], [-3.186, 5.523, -7.449], [-1.593, 2.772, -7.446], [-9.56, 0.003, -5.517], [-11.152, 2.761, -5.504], [-6.381, 0.003, -5.517], [-7.97, 2.763, -5.527], [-3.192, -0.001, -5.494], [-4.789, 2.761, -5.504], [0.005, -0.001, -5.494], [-1.594, 2.762, -5.491], [-11.155, 4.603, -4.873], [0.003, 1.842, -4.871], [-7.97, 4.602, -4.877], [-9.561, 1.842, -4.874], [-4.786, 4.603, -4.873], [-6.38, 1.842, -4.874], [-1.594, 4.604, -4.868], [-3.19, 1.842, -4.871], [-11.16, 4.602, -2.917], [0.0, 1.841, -2.917], [-7.971, 4.602, -2.917], [-9.565, 1.841, -2.917], [-4.783, 4.602, -2.917], [-6.377, 1.841, -2.917], [-1.594, 4.602, -2.917], [-3.188, 1.841, -2.917], [-9.565, 0.0, -2.277], [-11.16, 2.761, -2.277], [-6.377, 0.0, -2.277], [-7.971, 2.761, -2.277], [-3.188, 0.0, -2.277], [-4.783, 2.761, -2.277], [0.0, 0.0, -2.277], [-1.594, 2.761, -2.277], [-9.565, 0.0, -0.32], [-11.16, 2.761, -0.32], [-6.377, 0.0, -0.32], [-7.971, 2.761, -0.32], [-3.188, 0.0, -0.32], [-4.783, 2.761, -0.32], [0.0, 0.0, -0.32], [-1.594, 2.761, -0.32], [-11.16, 4.602, 0.32], [0.0, 1.841, 0.32], [-7.971, 4.602, 0.32], [-9.565, 1.841, 0.32], [-4.783, 4.602, 0.32], [-6.377, 1.841, 0.32], [-1.594, 4.602, 0.32], [-3.188, 1.841, 0.32], [-11.16, 4.602, 2.277], [0.0, 1.841, 2.277], [-7.971, 4.602, 2.277], [-9.565, 1.841, 2.277], [-4.783, 4.602, 2.277], [-6.377, 1.841, 2.277], [-1.594, 4.602, 2.277], [-3.188, 1.841, 2.277], [-9.565, 0.0, 2.917], [-11.16, 2.761, 2.917], [-6.377, 0.0, 2.917], [-7.971, 2.761, 2.917], [-3.188, 0.0, 2.917], [-4.783, 2.761, 2.917], [0.0, 0.0, 2.917], [-1.594, 2.761, 2.917], [-9.577, -0.005, 4.87], [-11.177, 2.759, 4.873], [-6.366, -0.005, 4.87], [-7.972, 2.762, 4.871], [-3.179, -0.003, 4.882], [-4.766, 2.759, 4.873], [-0.01, -0.003, 4.882], [-1.595, 2.759, 4.888], [-11.178, 4.597, 5.506], [-0.01, 1.831, 5.53], [-7.972, 4.614, 5.477], [-9.582, 1.843, 5.472], [-4.766, 4.597, 5.506], [-6.361, 1.843, 5.472], [-1.595, 4.595, 5.54], [-3.179, 1.831, 5.53], [-9.585, 1.848, 7.418], [-6.36, 1.848, 7.418], [-4.768, 4.593, 7.469], [-11.177, 4.593, 7.469], [-3.185, 1.821, 7.498], [-0.006, 1.82, 7.498], [-1.595, 4.585, 7.514], [-7.972, 4.629, 7.439], [-7.972, 2.755, 7.968], [-6.348, 0.019, 8.036], [-9.596, 0.019, 8.035], [-4.778, 2.753, 8.11], [-11.167, 2.753, 8.11], [-3.186, 5.506, 8.162], [-1.596, 2.738, 8.16], [-0.004, 5.506, 8.162], [-7.973, 2.79, 9.897], [-9.574, 0.033, 10.016], [-6.372, 0.033, 10.016], [-4.812, 2.734, 10.062], [-7.973, 4.617, 10.338], [-11.133, 2.734, 10.062], [-1.596, 2.707, 10.121], [-3.211, 5.478, 10.142], [-12.734, 5.478, 10.142], [-6.44, 1.871, 10.692], [-9.505, 1.87, 10.691], [-11.114, 4.565, 10.773], [-4.831, 4.565, 10.773], [-1.596, 4.552, 10.801], [-3.223, 1.816, 10.805], [-12.722, 1.815, 10.805], [-7.976, 1.895, 13.168], [-5.698, 4.124, 13.413], [-10.25, 4.125, 13.414], [-1.597, 4.276, 13.599], [-3.567, 1.974, 13.564], [-12.38, 1.975, 13.564], [-5.79, 0.431, 16.47], [-10.157, 0.431, 16.47], [-1.596, 0.529, 16.615], [-12.186, 3.257, 17.34], [-3.762, 3.257, 17.34], [-7.973, 3.28, 17.199], [-12.207, 0.515, 18.266], [-3.74, 0.516, 18.265], [-7.974, 0.486, 18.1], [-10.052, 4.4, 18.628], [-1.597, 4.383, 18.606], [-5.896, 4.401, 18.629], [-10.054, 1.673, 19.508], [-1.596, 1.559, 19.703], [-5.893, 1.672, 19.509], [-12.22, 4.433, 20.337], [-3.728, 4.433, 20.337], [-7.974, 4.606, 20.385]]}}, {"contact_face": "(001)", "contact_strains_percent": [-4.7, -7.0], "area_angstrom2": 70.4, "formula": "Bi30Ga72N72Ni15", "electron_barrier_eV": 0.61, "hole_barrier_eV": 2.55, "interface_energy_J_per_m2": 1.49, "rough_electron_barrier_at_the_opposite_face_eV": 1.36, "k_mesh": [4, 2, 1], "largest_force_eV_per_angstrom": 0.058, "relaxation_settled": true, "thickest_mixed_layer_angstrom": 0.0, "contact_atoms": 45, "contact_atoms_over_3.6_angstrom_from_the_semiconductors": 29, "structure_from_the_learned_potential": {"lattice_angstrom": [[-6.377, 0.0, 0.0], [3.188, -11.045, 0.0], [2.261, 0.751, 38.439]], "species": ["Bi", "Bi", "Bi", "Bi", "Bi", "Bi", "Bi", "Bi", "Bi", "Ni", "Ni", "Ni", "N", "N", "N", "N", "N", "N", "N", "N", "Ga", "Ga", "Ga", "Ga", "Ga", "Ga", "Ga", "Ga", "N", "N", "N", "N", "N", "N", "N", "N", "Ga", "Ga", "Ga", "Ga", "Ga", "Ga", "Ga", "Ga", "N", "N", "N", "N", "N", "N", "N", "N", "Ga", "Ga", "Ga", "Ga", "Ga", "Ga", "Ga", "Ga", "N", "N", "N", "N", "N", "N", "N", "N", "Ga", "Ga", "Ga", "Ga", "Ga", "Ga", "Ga", "Ga", "N", "N", "N", "N", "N", "N", "N", "N", "Ga", "Ga", "Ga", "Ga", "Ga", "Ga", "Ga", "Ga", "N", "N", "N", "N", "N", "N", "N", "N", "Ga", "Ga", "Ga", "Ga", "Ga", "Ga", "Ga", "Ga", "N", "N", "N", "N", "N", "N", "N", "N", "Ga", "Ga", "Ga", "Ga", "Ga", "Ga", "Ga", "Ga", "N", "N", "N", "N", "N", "N", "N", "N", "Ga", "Ga", "Ga", "Ga", "Ga", "Ga", "Ga", "Ga", "N", "Ga", "N", "N", "N", "N", "N", "N", "N", "Ga", "Ga", "Ga", "Ga", "Ga", "Ga", "Ga", "Bi", "Bi", "Bi", "Bi", "Bi", "Bi", "Ni", "Ni", "Ni", "Ni", "Ni", "Ni", "Bi", "Bi", "Bi", "Bi", "Bi", "Bi", "Bi", "Bi", "Bi", "Ni", "Ni", "Ni", "Bi", "Bi", "Bi", "Bi", "Bi", "Bi", "Ni", "Ni", "Ni"], "cartesian_positions_angstrom": [[-4.289, -2.85, -15.554], [0.882, -6.723, -15.538], [-0.099, -10.42, -15.402], [-0.375, -4.12, -13.981], [-5.847, -0.411, -12.952], [-1.465, -8.161, -12.881], [-2.332, -1.975, -12.843], [-3.547, -5.279, -12.843], [1.627, -8.612, -12.772], [-4.743, -2.839, -12.74], [0.372, -6.218, -12.72], [-0.195, -10.602, -12.66], [0.017, -5.595, -10.821], [-4.789, -2.767, -10.778], [-1.658, -2.7, -10.714], [0.003, -11.004, -10.719], [-6.328, -0.023, -10.69], [-3.199, -5.504, -10.628], [-1.588, -8.272, -10.611], [1.63, -8.324, -10.547], [-0.02, -3.706, -10.227], [-4.741, -0.948, -10.052], [-1.57, -6.413, -10.064], [-1.578, -0.869, -10.041], [-3.218, -3.648, -10.038], [1.576, -6.444, -10.025], [-3.141, -9.246, -10.0], [-0.004, -9.219, -9.983], [-0.012, -3.686, -8.198], [-4.769, -0.93, -8.098], [-1.594, -6.433, -8.104], [-1.585, -0.906, -8.096], [-3.196, -3.675, -8.098], [1.592, -6.442, -8.08], [-3.171, -9.214, -8.063], [0.001, -9.207, -8.05], [-1.585, -2.764, -7.492], [-4.806, -2.775, -7.482], [-0.004, -5.502, -7.475], [-3.187, -5.516, -7.461], [1.604, -8.284, -7.443], [-6.36, -0.009, -7.444], [-3.185, -0.009, -7.438], [-1.588, -8.268, -7.44], [-1.592, -8.278, -5.496], [-3.187, -5.52, -5.51], [-4.791, -2.766, -5.523], [1.598, -8.282, -5.497], [-0.0, -5.515, -5.519], [-1.591, -2.763, -5.53], [0.002, -11.05, -5.495], [0.005, -0.004, -5.499], [-3.184, -9.204, -4.864], [1.594, -6.437, -4.87], [-0.003, -3.68, -4.869], [0.003, -9.204, -4.864], [-1.592, -6.435, -4.867], [-3.188, -3.678, -4.878], [-4.781, -0.928, -4.866], [-1.59, -0.927, -4.868], [-3.188, -9.204, -2.917], [1.594, -6.443, -2.917], [0.0, -3.682, -2.917], [0.0, -9.204, -2.917], [-1.594, -6.443, -2.917], [-3.188, -3.682, -2.917], [-4.783, -0.92, -2.917], [-1.594, -0.92, -2.917], [-1.594, -8.284, -2.277], [-3.188, -5.522, -2.277], [-4.783, -2.761, -2.277], [1.594, -8.284, -2.277], [0.0, -5.522, -2.277], [-1.594, -2.761, -2.277], [0.0, -11.045, -2.277], [0.0, 0.0, -2.277], [-1.594, -8.284, -0.32], [-3.188, -5.522, -0.32], [-4.783, -2.761, -0.32], [1.594, -8.284, -0.32], [0.0, -5.522, -0.32], [-1.594, -2.761, -0.32], [0.0, -11.045, -0.32], [0.0, 0.0, -0.32], [-3.188, -9.204, 0.32], [1.594, -6.443, 0.32], [0.0, -3.682, 0.32], [0.0, -9.204, 0.32], [-1.594, -6.443, 0.32], [-3.188, -3.682, 0.32], [-4.783, -0.92, 0.32], [-1.594, -0.92, 0.32], [-3.188, -9.204, 2.277], [1.594, -6.443, 2.277], [0.0, -3.682, 2.277], [0.0, -9.204, 2.277], [-1.594, -6.443, 2.277], [-3.188, -3.682, 2.277], [-4.783, -0.92, 2.277], [-1.594, -0.92, 2.277], [-1.594, -8.284, 2.917], [-3.188, -5.522, 2.917], [-4.783, -2.761, 2.917], [1.594, -8.284, 2.917], [0.0, -5.522, 2.917], [-1.594, -2.761, 2.917], [0.0, -11.045, 2.917], [0.0, 0.0, 2.917], [-1.599, -8.282, 4.884], [-3.187, -5.526, 4.885], [-4.783, -2.764, 4.883], [1.593, -8.285, 4.881], [0.0, -5.521, 4.887], [-1.597, -2.765, 4.88], [-0.005, -11.048, 4.876], [-0.005, -0.001, 4.887], [-3.191, -9.203, 5.502], [1.595, -6.446, 5.499], [-0.002, -3.679, 5.504], [-0.003, -9.207, 5.488], [-1.592, -6.443, 5.507], [-3.188, -3.685, 5.5], [-4.784, -0.921, 5.498], [-1.603, -0.924, 5.495], [-1.619, -0.928, 7.464], [-0.006, -9.207, 7.449], [-4.785, -0.915, 7.47], [1.599, -6.452, 7.474], [-3.189, -3.688, 7.474], [-0.002, -3.675, 7.484], [-1.585, -6.447, 7.492], [-3.194, -9.204, 7.486], [-1.579, -8.298, 8.083], [-0.022, -0.018, 8.043], [1.566, -8.293, 8.086], [-3.196, 0.019, 8.097], [-4.775, -2.754, 8.076], [0.02, -5.517, 8.077], [-3.191, -5.525, 8.08], [-1.605, -2.76, 8.093], [-3.21, 0.039, 10.055], [-3.205, -9.215, 10.497], [-4.764, -2.742, 10.056], [-0.047, -0.022, 10.03], [1.556, -8.313, 10.059], [-3.183, -5.528, 10.064], [-1.606, -2.761, 10.082], [-1.581, -8.303, 10.087], [0.044, -5.519, 10.073], [-1.575, -6.441, 10.58], [-4.787, -0.902, 10.642], [0.018, -3.663, 10.666], [-0.001, -9.211, 10.96], [-3.198, -3.691, 10.743], [-1.656, -0.914, 10.701], [1.625, -6.482, 10.734], [-2.032, -10.621, 13.14], [0.114, -3.114, 13.412], [-0.89, -6.6, 13.35], [-4.279, -7.439, 13.402], [-2.076, -0.399, 13.549], [-3.199, -3.93, 13.54], [-0.003, -9.065, 13.457], [-4.242, -1.723, 14.42], [1.088, -5.248, 14.539], [-0.566, -10.714, 15.721], [0.43, -7.102, 15.987], [-4.975, -3.378, 16.222], [-1.788, -8.429, 15.78], [0.287, -0.958, 16.16], [-0.847, -4.724, 16.279], [1.337, -9.332, 16.97], [-2.908, -1.964, 16.954], [-3.953, -5.695, 17.029], [-0.141, -6.916, 18.783], [-1.176, -10.577, 18.703], [0.926, -3.255, 18.923], [0.798, -9.18, 19.737], [-3.446, -1.78, 19.78], [-4.536, -5.545, 19.873], [-3.24, -7.9, 19.774], [-1.119, -0.487, 19.697], [-2.271, -4.162, 19.875], [-0.832, -8.74, 21.998], [-5.096, -1.16, 21.841], [0.14, -5.16, 21.933], [1.407, -7.47, 21.646], [0.384, -11.003, 21.577], [-4.003, -3.626, 21.778]]}, "structure_relaxed_in_r2scan": {"lattice_angstrom": [[-6.377, 0.0, 0.0], [3.188, -11.045, 0.0], [2.347, 0.838, 38.446]], "species": ["Bi", "Bi", "Bi", "Bi", "Bi", "Bi", "Bi", "Bi", "Bi", "Ni", "Ni", "Ni", "N", "N", "N", "N", "N", "N", "N", "N", "Ga", "Ga", "Ga", "Ga", "Ga", "Ga", "Ga", "Ga", "N", "N", "N", "N", "N", "N", "N", "N", "Ga", "Ga", "Ga", "Ga", "Ga", "Ga", "Ga", "Ga", "N", "N", "N", "N", "N", "N", "N", "N", "Ga", "Ga", "Ga", "Ga", "Ga", "Ga", "Ga", "Ga", "N", "N", "N", "N", "N", "N", "N", "N", "Ga", "Ga", "Ga", "Ga", "Ga", "Ga", "Ga", "Ga", "N", "N", "N", "N", "N", "N", "N", "N", "Ga", "Ga", "Ga", "Ga", "Ga", "Ga", "Ga", "Ga", "N", "N", "N", "N", "N", "N", "N", "N", "Ga", "Ga", "Ga", "Ga", "Ga", "Ga", "Ga", "Ga", "N", "N", "N", "N", "N", "N", "N", "N", "Ga", "Ga", "Ga", "Ga", "Ga", "Ga", "Ga", "Ga", "N", "N", "N", "N", "N", "N", "N", "N", "Ga", "Ga", "Ga", "Ga", "Ga", "Ga", "Ga", "Ga", "N", "Ga", "N", "N", "N", "N", "N", "N", "N", "Ga", "Ga", "Ga", "Ga", "Ga", "Ga", "Ga", "Bi", "Bi", "Bi", "Bi", "Bi", "Bi", "Ni", "Ni", "Ni", "Ni", "Ni", "Ni", "Bi", "Bi", "Bi", "Bi", "Bi", "Bi", "Bi", "Bi", "Bi", "Ni", "Ni", "Ni", "Bi", "Bi", "Bi", "Bi", "Bi", "Bi", "Ni", "Ni", "Ni"], "cartesian_positions_angstrom": [[-4.316, -2.845, -15.648], [0.902, -6.788, -15.816], [-0.18, -10.393, -15.448], [-0.318, -4.236, -14.01], [-5.852, -0.449, -12.967], [-1.475, -8.197, -12.883], [-2.326, -2.017, -12.872], [-3.558, -5.286, -12.875], [1.617, -8.533, -12.837], [-4.765, -2.854, -12.716], [0.344, -6.206, -12.549], [-0.17, -10.647, -12.662], [0.0, -5.562, -10.721], [-4.796, -2.763, -10.748], [-1.662, -2.7, -10.716], [0.01, -11.014, -10.708], [-6.322, -0.029, -10.698], [-3.201, -5.499, -10.645], [-1.586, -8.275, -10.62], [1.63, -8.314, -10.585], [-0.028, -3.682, -10.201], [-4.737, -0.944, -10.051], [-1.587, -6.414, -10.056], [-1.575, -0.873, -10.049], [-3.221, -3.648, -10.042], [1.583, -6.439, -10.023], [-3.146, -9.248, -10.022], [0.006, -9.221, -10.004], [-0.016, -3.68, -8.173], [-4.768, -0.928, -8.092], [-1.603, -6.438, -8.093], [-1.585, -0.906, -8.094], [-3.199, -3.676, -8.092], [1.591, -6.445, -8.074], [-3.175, -9.216, -8.072], [0.002, -9.207, -8.058], [-1.59, -2.761, -7.488], [-4.807, -2.772, -7.48], [-0.009, -5.505, -7.48], [-3.191, -5.517, -7.458], [1.603, -8.287, -7.45], [-6.362, -0.009, -7.449], [-3.183, -0.006, -7.445], [-1.591, -8.275, -7.448], [-1.592, -8.279, -5.496], [-3.189, -5.518, -5.503], [-4.791, -2.764, -5.517], [1.598, -8.282, -5.497], [-0.002, -5.515, -5.516], [-1.594, -2.76, -5.521], [0.002, -11.047, -5.495], [0.004, -0.001, -5.498], [-3.185, -9.203, -4.869], [1.591, -6.437, -4.875], [-0.004, -3.68, -4.874], [0.002, -9.203, -4.87], [-1.594, -6.436, -4.873], [-3.191, -3.677, -4.879], [-4.781, -0.926, -4.871], [-1.591, -0.924, -4.872], [-3.188, -9.204, -2.917], [1.594, -6.443, -2.917], [0.0, -3.682, -2.917], [0.0, -9.204, -2.917], [-1.594, -6.443, -2.917], [-3.188, -3.682, -2.917], [-4.783, -0.92, -2.917], [-1.594, -0.92, -2.917], [-1.594, -8.284, -2.277], [-3.188, -5.522, -2.277], [-4.783, -2.761, -2.277], [1.594, -8.284, -2.277], [0.0, -5.522, -2.277], [-1.594, -2.761, -2.277], [0.0, -11.045, -2.277], [0.0, 0.0, -2.277], [-1.594, -8.284, -0.32], [-3.188, -5.522, -0.32], [-4.783, -2.761, -0.32], [1.594, -8.284, -0.32], [0.0, -5.522, -0.32], [-1.594, -2.761, -0.32], [0.0, -11.045, -0.32], [0.0, 0.0, -0.32], [-3.188, -9.204, 0.32], [1.594, -6.443, 0.32], [0.0, -3.682, 0.32], [0.0, -9.204, 0.32], [-1.594, -6.443, 0.32], [-3.188, -3.682, 0.32], [-4.783, -0.92, 0.32], [-1.594, -0.92, 0.32], [-3.188, -9.204, 2.277], [1.594, -6.443, 2.277], [0.0, -3.682, 2.277], [0.0, -9.204, 2.277], [-1.594, -6.443, 2.277], [-3.188, -3.682, 2.277], [-4.783, -0.92, 2.277], [-1.594, -0.92, 2.277], [-1.594, -8.284, 2.917], [-3.188, -5.522, 2.917], [-4.783, -2.761, 2.917], [1.594, -8.284, 2.917], [0.0, -5.522, 2.917], [-1.594, -2.761, 2.917], [0.0, -11.045, 2.917], [0.0, 0.0, 2.917], [-1.597, -8.282, 4.874], [-3.185, -5.525, 4.877], [-4.784, -2.765, 4.877], [1.594, -8.285, 4.874], [0.002, -5.522, 4.879], [-1.595, -2.766, 4.876], [-0.005, -11.049, 4.871], [-0.005, -0.002, 4.878], [-3.189, -9.205, 5.504], [1.597, -6.444, 5.505], [-0.001, -3.683, 5.514], [-0.003, -9.207, 5.491], [-1.59, -6.443, 5.51], [-3.189, -3.685, 5.508], [-4.786, -0.925, 5.502], [-1.603, -0.927, 5.5], [-1.618, -0.934, 7.458], [-0.005, -9.213, 7.439], [-4.791, -0.928, 7.461], [1.603, -6.453, 7.464], [-3.192, -3.692, 7.468], [-0.001, -3.683, 7.482], [-1.581, -6.448, 7.473], [-3.189, -9.212, 7.468], [-1.579, -8.295, 8.09], [-0.022, -0.022, 8.061], [1.575, -8.299, 8.081], [-3.203, 0.008, 8.098], [-4.776, -2.764, 8.102], [0.019, -5.529, 8.103], [-3.181, -5.532, 8.103], [-1.607, -2.769, 8.109], [-3.222, 0.019, 10.044], [-3.191, -9.212, 10.532], [-4.768, -2.75, 10.072], [-0.049, -0.029, 10.03], [1.57, -8.32, 10.033], [-3.166, -5.532, 10.058], [-1.61, -2.768, 10.078], [-1.574, -8.302, 10.057], [0.051, -5.53, 10.072], [-1.563, -6.45, 10.688], [-4.799, -0.909, 10.678], [0.011, -3.681, 10.69], [0.005, -9.214, 10.892], [-3.196, -3.705, 10.772], [-1.66, -0.923, 10.712], [1.641, -6.484, 10.739], [-2.111, -10.563, 13.152], [-0.0, -3.239, 13.423], [-1.168, -6.736, 13.417], [-4.414, -7.362, 13.364], [-2.077, -0.363, 13.495], [-3.287, -3.926, 13.597], [-0.014, -9.09, 13.334], [-4.341, -1.689, 14.294], [0.888, -5.341, 14.629], [-0.72, -10.65, 15.566], [0.246, -7.009, 16.356], [-5.044, -3.349, 16.144], [-1.916, -8.437, 16.107], [0.226, -0.966, 16.147], [-0.925, -4.663, 16.464], [1.253, -9.319, 16.93], [-3.029, -1.831, 16.831], [-3.994, -5.647, 16.957], [0.019, -6.924, 19.034], [-1.06, -10.577, 19.051], [1.117, -3.282, 18.983], [1.02, -9.212, 19.718], [-3.276, -1.813, 19.858], [-4.314, -5.504, 20.016], [-3.099, -7.858, 19.692], [-1.006, -0.504, 19.591], [-2.05, -4.131, 19.797], [-0.869, -8.739, 22.089], [-5.065, -1.178, 21.961], [0.212, -5.07, 22.015], [1.384, -7.452, 21.564], [0.397, -10.946, 21.496], [-3.916, -3.562, 21.71]]}}], "run_times": ["structure search with the learned potential PET-MAD, 2 runs (177 to 189 atoms): 1,075 to 1,109 s each on 16 vCPUs (AMD EPYC).", "r²SCAN relaxation in our DFT code, 2 runs (177 to 189 atoms): 307 to 438 s each on 16 vCPUs (Intel Xeon).", "r²SCAN single point in our DFT code (177 atoms): 1,578 s on 16 vCPUs (Intel Xeon).", "r²SCAN single point in our DFT code (189 atoms): 271 s on 16 vCPUs (Intel Xeon)."]}